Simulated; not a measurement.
{"defect": "a vacancy of Si", "place": "8.7 Å into the Si₀.₇₅Ge₀.₂₅ from interface 1, strained Si₀.₇₅Ge₀.₂₅(110) under SiO₂", "stack": "SiO₂ on strained Si₀.₇₅Ge₀.₂₅(110)", "series": ["the vacancy at site 64 in a stack of SiO₂ on Si(110), and in stacks of the same bonding, by the channel's share of Ge"], "model": "The clean cell has 231 atoms and is 10.9 × 11.5 Å in the plane. It repeats 19 Å of Si₀.₇₅Ge₀.₂₅ and 12 Å of amorphous SiO₂, with no vacuum. In the plane the Si₀.₇₅Ge₀.₂₅ has r²SCAN's lattice constant of Si (a = 5.444 Å). The alloy has its share of Ge in each plane, at random, but its atoms that bond to the film's anions are all Si, and so are those that bear H. Its band edges are those of a 16-atom cell, which in r²SCAN lay within 0.06 eV (about 10% of the gap) of the mean of six random 64-atom ones. The film is one small, fully bonded network of about 2.3 g/cm³, which stands in for the glass. The channel's atoms with one, two and three bonds to O number 10, 1 and 0 at interface 1, and 10, 0 and 0 at interface 2. The cell has the bonds of a model of SiO₂ on Si(110). That is one of 48 networks that were annealed by switching bonds under a model of springs, with six H atoms on chosen sorts of site. The learned potential PET-MAD relaxed the lowest, and r²SCAN chose among eight for a low energy, a clean gap, a small field in the channel and a usual density. The cell was aged until 47 anneals and pushes with PET-MAD proposed nothing that r²SCAN put 0.01 eV lower. r²SCAN then relaxed its atoms and its period. A real interface has many local structures, and this is only one.", "method": "Plane-wave PAW DFT in our DFT code, with waves that fade out about a cutoff of 510 eV and end at 561, the one k-point (¼, ¼, ¼) and 0.01 eV of Gaussian smearing. The meta-GGA r²SCAN and the screened hybrid HSE06 each relaxed all the atoms, at a fixed lattice. The learned potential PET-MAD, which knows no charge, relaxed 64 starts near this site and proposed 26 forms. Rough neutral single points, and then the relaxed states' orbitals, suggested which charges could be stable with the Fermi level between about -0.2 and 1.1 eV on HSE06's scale below. No charge past ±4 was tried, nor past ±2 in a cell that differs from the clean one only by an O atom or an added H. r²SCAN relaxed the likeliest forms, and some that were built by rule, with the charge +2, +1, 0, −1, −2, −3 or −4. In each charge that it held, it also relaxed any new form among the lowest two that another learned potential found from those forms and 32 or more distortions. That search had two rounds, whose starts and forms are counted together, repeats included. The second had more and other distortions, and handed up to twice as many forms to r²SCAN. HSE06 relaxed the lowest of them and further starts, with the charge +2, +1, 0, −1, −2, −3 or −4. Each charge's lowest state was then solved again, in every functional, with a free spin and a search for lower electronic states. A charge counts only if it stays at the defect. Its periodic images are removed by this study's own solution of Komsa and Pasquarello's model, with a Gaussian charge and a fitted dipole between layers of calculated permittivity, lined up at the far atoms. As a check, HSE06 relaxed each state again in a cell of twice the area, without that search. A layer's band edges are calculated apart, in the same functional on a k-mesh, and lined up by the potential at its inner atoms. They are the bulk material's, and lack a thin layer's confinement, though a monolayer's are those of the lone sheet. A crystal's have r²SCAN's shift from spin–orbit coupling, which nothing else has, and a glass's lie in the tails of its bands. No energy has vibrations or temperature.", "known_errors": "Against 10 measured levels of dangling bonds at Si and SiC under SiO₂, HSE06 was 0.58 eV off on average (28% of the gap). That failed our check, as it did no better between like cases than predicting no change. On Si its +1/0 levels were on average 0.31 eV too low (28%), and its 0/−1 levels 0.13 eV too high (12%). On SiC those of a C adatom over a second-layer C, which may not be the measured centre, were 2.01 eV too high (62%). Against 46 measured levels of main-group defects in bulk crystals, placed in the middle of such stacks' channels, HSE06 gave a value for 43, and was 0.13 eV off on average (7% of the gap). That missed our marks, but beat predicting no change between like cases. Against 24 measured levels of transition metals placed likewise, HSE06 was 0.18 eV off on average (13% of the gap). That passed our check. Against 9 measured levels in insulators, which are less surely assigned, HSE06 gave a value for 7, and was 0.54 eV off on average (8% of the insulator's calculated gap), mostly too low. That missed our marks, but beat predicting no change between like cases. Against 36 measured valence offsets at insulators, HSE06 was 0.73 eV off on average (36% of their size), mostly too low. That missed our marks, but beat predicting no change between like cases. HSE06's isotropic hyperfine couplings were a median of 22% from 9 measured ones. That missed our marks, but beat predicting no change between like cases. A 4×4 k-mesh moved r²SCAN's formation energies of seven defects by up to 0.03 eV (about 1%) in a stack on Si that is 12 Å wide, and a Si vacancy's by 0.18 eV (about 5%) in one of 11 Å. The search for forms had one round unless the method says two, and it can miss a lower one, above all in a glass. After one round, a harder search put some charge over 0.1 eV lower in r²SCAN in 18 of 70 random defects, by 0.55 eV on average (19% of those formation energies) and up to 1.3. After two, a third round did so in 8 of 50 others, by 0.47 eV on average (23% of those formation energies) and up to 1.0. A state with fewer than two unpaired electrons had our DFT code's light search for lower electronic states, and its standard one lowered none of 180 such states. In 139 defects, VASP's r²SCAN levels on the same structures differed by 0.02 eV on average (0.8% of the first layer's HSE06 gap).", "notes": ["In HSE06's charge −3 every held start rebonded, so that the defect left the site at which it was made, or spread into the glass. A level to a charge that stayed includes that rearrangement, which needn't be undone when the carrier returns.", "In r²SCAN charge +2 lies 0.25 eV lower, by its relaxation alone, once the defect has moved to a site nearby, which isn't counted here.", "In r²SCAN charge +1 lies 0.30 eV lower, by its relaxation alone, once the defect has moved to a site nearby, which isn't counted here.", "In r²SCAN charge 0 lies 0.27 eV lower, by its relaxation alone, once the defect has moved to a site nearby, which isn't counted here.", "In r²SCAN charge −1 lies 0.26 eV lower, by its relaxation alone, once the defect has moved to a site nearby, which isn't counted here.", "In r²SCAN charge −2 lies 0.32 eV lower, by its relaxation alone, once the defect has moved to a site nearby, which isn't counted here.", "In r²SCAN charge −3 lies 0.62 eV lower, by its relaxation alone, once the defect has moved to a site nearby, which r²SCAN's values leave out and the other functionals' include. So its levels and U with that charge don't compare with theirs.", "In r²SCAN charge −4 lies 0.97 eV lower, by its relaxation alone, once the defect has moved to a site nearby, which isn't counted here.", "In charge −3 the atoms ended in different forms in HSE06 and r²SCAN, so part of their difference is one of structure.", "In HSE06's charge −3 the defect's rebonding has left Ge81 short of a bond, about 4 Å away and 6.7 Å into the Si₀.₇₅Ge₀.₂₅ from interface 1, strained Si₀.₇₅Ge₀.₂₅(110) under SiO₂. In HSE06's charge −3 the defect's rebonding has left Si88 short of a bond, about 6 Å away and 5.1 Å into the Si₀.₇₅Ge₀.₂₅ from interface 1, strained Si₀.₇₅Ge₀.₂₅(110) under SiO₂. A carrier on such an atom counts as staying at the defect, but the place given and the model of the images don't follow it there. ", "A cell of twice the area moves HSE06's energy of charge +1 by +0.15 eV and −3 by +0.16 eV, so the values aren't converged to better than that.", "At a level outside the gap of Si₀.₇₅Ge₀.₂₅, one of the two charges would in time give its carrier to those bands. It stays at the defect here, since this thin cell's gap is wider or its own atoms hold it."], "conventions": "Edges, levels and orbitals count from each functional's own valence edge of Si₀.₇₅Ge₀.₂₅, where that layer comes nearest to the defect. A formation energy has the Fermi level there, and exchanges atoms with Si. A solid element has its r²SCAN structure, a dense k-mesh, and no spin unless it's Cr, Mn, Fe, Co or Ni. Atoms keep their numbers in the clean stack. The near atoms' places count from the defect's centre, with z across the layers. Each is at its periodic image nearest that, so a bond may cross the cell's edge. An IAO charge is an atom's charge in our DFT code's intrinsic atomic orbitals. A distortion includes any shift of whole layers against each other, which so small a cell can exaggerate.", "the_site_in_the_clean_stack_in_HSE06": {"atoms": [{"atom": "Si64", "bonds_angstrom": ["Si 2.351", "Si 2.353", "Si 2.354", "Si 2.357"], "bond_angles_degrees": [108.3, 108.7, 109.4, 109.5, 110.3, 110.6], "iao_charge": 0.0}], "distances_between_its_neighbours_angstrom": [3.81, 3.82, 3.84, 3.85, 3.86, 3.87]}, "band_edges_eV": {"HSE06": {"Si₀.₇₅Ge₀.₂₅": {"valence": 0.0, "conduction": 0.9}, "amorphous SiO₂": {"valence": -3.83, "conduction": 3.64}}, "HISS": {"Si₀.₇₅Ge₀.₂₅": {"valence": 0.0, "conduction": 1.16}, "amorphous SiO₂": {"valence": -4.33, "conduction": 4.21}}, "TASK": {"Si₀.₇₅Ge₀.₂₅": {"valence": 0.0, "conduction": 0.82}, "amorphous SiO₂": {"valence": -3.57, "conduction": 4.93}}, "r²SCAN": {"Si₀.₇₅Ge₀.₂₅": {"valence": 0.0, "conduction": 0.55}, "amorphous SiO₂": {"valence": -3.22, "conduction": 3.14}}, "G₀W₀ from HSE06, in the bulk crystal, on HSE06's scale, with no like correction to the defect's levels": {"known_error": "G₀W₀'s edges aren't shown to be better than the hybrids'. It has no vertex terms or vibrations, its gap of Si is 1.41 eV, or 26% over the 1.12 measured at room temperature, and a start from r²SCAN made seven crystals' gaps 6 to 15% narrower.", "Si₀.₇₅Ge₀.₂₅": {"valence": -0.55, "conduction": 0.61}}}, "lowest held charges as the Fermi level rises through the gap of Si₀.₇₅Ge₀.₂₅": {"HSE06": ["0", "−1", "−2"], "HISS": ["+1", "0", "−1", "−2"], "TASK": ["0", "−1", "−2"], "r²SCAN": ["0", "−1", "−2"]}, "charge_transition_levels": [{"charges": "+2/+1", "eV": {"HSE06": -0.35, "HISS": -0.2, "TASK": -0.57, "r²SCAN": -0.44}, "against Si₀.₇₅Ge₀.₂₅": {"under the valence edge": ["HSE06", "HISS", "TASK", "r²SCAN"]}, "in_HSE06": {"both_charges_can_be_the_lowest": true, "mass_weighted_distortion_angstrom_root_u": 5.5, "from the edges of Si₀.₇₅Ge₀.₂₅, eV": {"over_valence": -0.35, "under_conduction": 1.24}, "from the edges of amorphous SiO₂, eV": {"over_valence": 3.48, "under_conduction": 3.99}, "at the fixed atoms of charge +2": {"vertical_level_eV": -0.16, "relaxation_energy_eV": 0.19}, "at the fixed atoms of charge +1": {"vertical_level_eV": -0.51, "relaxation_energy_eV": 0.17}, "eV in a cell of twice the area": -0.28}}, {"charges": "+1/0", "eV": {"HSE06": -0.25, "HISS": 0.0, "TASK": -0.4, "r²SCAN": -0.31}, "against Si₀.₇₅Ge₀.₂₅": {"under the valence edge": ["HSE06", "TASK", "r²SCAN"], "in the gap": ["HISS"]}, "in_HSE06": {"both_charges_can_be_the_lowest": true, "mass_weighted_distortion_angstrom_root_u": 10.3, "from the edges of Si₀.₇₅Ge₀.₂₅, eV": {"over_valence": -0.25, "under_conduction": 1.15}, "from the edges of amorphous SiO₂, eV": {"over_valence": 3.57, "under_conduction": 3.9}, "at the fixed atoms of charge +1": {"vertical_level_eV": 0.07, "relaxation_energy_eV": 0.33}, "eV in a cell of twice the area": -0.36}}, {"charges": "0/−1", "eV": {"HSE06": 0.52, "HISS": 0.7, "TASK": 0.38, "r²SCAN": 0.29}, "against Si₀.₇₅Ge₀.₂₅": {"in the gap": ["HSE06", "HISS", "TASK", "r²SCAN"]}, "in_HSE06": {"both_charges_can_be_the_lowest": true, "from the edges of Si₀.₇₅Ge₀.₂₅, eV": {"over_valence": 0.52, "under_conduction": 0.38}, "from the edges of amorphous SiO₂, eV": {"over_valence": 4.35, "under_conduction": 3.13}, "at the fixed atoms of charge 0": {"vertical_level_eV": 0.75, "relaxation_energy_eV": 0.23}, "at the fixed atoms of charge −1": {"vertical_level_eV": 0.29, "relaxation_energy_eV": 0.23}, "eV in a cell of twice the area": 0.54}}, {"charges": "−1/−2", "eV": {"HSE06": 0.58, "HISS": 0.91, "TASK": 0.42, "r²SCAN": 0.41}, "against Si₀.₇₅Ge₀.₂₅": {"in the gap": ["HSE06", "HISS", "TASK", "r²SCAN"]}, "in_HSE06": {"both_charges_can_be_the_lowest": true, "mass_weighted_distortion_angstrom_root_u": 8.5, "note": "The two charges differ in their bonds, so the distortion and any relaxation energy include that rebonding, which may have a barrier.", "from the edges of Si₀.₇₅Ge₀.₂₅, eV": {"over_valence": 0.58, "under_conduction": 0.31}, "from the edges of amorphous SiO₂, eV": {"over_valence": 4.41, "under_conduction": 3.06}, "at the fixed atoms of charge −1": {"vertical_level_eV": 1.02, "relaxation_energy_eV": 0.44}, "at the fixed atoms of charge −2": {"vertical_level_eV": 0.47, "relaxation_energy_eV": 0.11}, "eV in a cell of twice the area": 0.58}}, {"charges": "−2/−3", "eV": {"HSE06": 0.9, "HISS": 1.22, "TASK": 0.9, "r²SCAN": 1.21}, "against Si₀.₇₅Ge₀.₂₅": {"over the conduction edge": ["HSE06", "HISS", "TASK", "r²SCAN"]}, "in_HSE06": {"both_charges_can_be_the_lowest": true, "mass_weighted_distortion_angstrom_root_u": 12.0, "note": "The two charges differ in their bonds, so the distortion and any relaxation energy include that rebonding, which may have a barrier.", "from the edges of Si₀.₇₅Ge₀.₂₅, eV": {"over_valence": 0.9, "under_conduction": 0.0}, "from the edges of amorphous SiO₂, eV": {"over_valence": 4.73, "under_conduction": 2.74}, "at the fixed atoms of charge −2": {"vertical_level_eV": 1.49}, "at the fixed atoms of charge −3": {"vertical_level_eV": 1.18}, "eV in a cell of twice the area": 1.0}}], "U = E(q+1) + E(q−1) − 2E(q), in eV, by q": {"+1": {"HSE06": 0.09, "HISS": 0.2, "TASK": 0.17, "r²SCAN": 0.13}, "0": {"HSE06": 0.77, "HISS": 0.7, "TASK": 0.79, "r²SCAN": 0.6}, "−1": {"HSE06": 0.06, "HISS": 0.21, "TASK": 0.04, "r²SCAN": 0.12}, "−2": {"r²SCAN": 0.81}, "−3": {"r²SCAN": -0.03}}, "charge_states": [{"charge": "+2", "formation_energy_eV": {"HSE06": 4.56, "HISS": 4.75, "r²SCAN": 4.58}, "in_HSE06": {"net_spin_moment_mu_B": 0, "atoms": [{"atom": "Si71", "bonds_angstrom": {"Si49": 2.335, "Si79": 2.337, "Ge69": 2.379}, "bond_angles_degrees": [112.0, 112.7, 115.3], "iao_charge": 0.13, "iao_charge_in_the_clean_stack": 0.02}, {"atom": "Si61", "bonds_angstrom": {"Si70": 2.335, "Si73": 2.348, "Ge52": 2.398}, "bond_angles_degrees": [108.9, 110.0, 110.7], "iao_charge": 0.03, "iao_charge_in_the_clean_stack": 0.02}, {"atom": "Si80", "bonds_angstrom": {"Si74": 2.34, "Si82": 2.35, "Ge89": 2.379}, "bond_angles_degrees": [106.1, 108.1, 108.1], "iao_charge": 0.02, "iao_charge_in_the_clean_stack": 0.02}, {"atom": "Si53", "bonds_angstrom": {"Si54": 2.325, "Si50": 2.329, "Ge41": 2.386}, "bond_angles_degrees": [110.4, 111.5, 113.1], "iao_charge": 0.08, "iao_charge_in_the_clean_stack": 0.02}], "distances_across_the_defect_angstrom": {"Si61–Si80": 3.71, "Si80–Si53": 3.81, "Si71–Si80": 3.92, "Si61–Si53": 3.93, "Si71–Si61": 3.95, "Si71–Si53": 4.06}, "largest_move_of_a_host_atom_angstrom": {"within 5 Å": 0.17, "beyond": 0.07}, "localised_orbitals": [{"eV": -0.14, "spin": "both", "filling": 0.0, "share_on_the_near_atoms": 0.61, "largest_shares": {"Si71": 0.2, "Si61": 0.1, "Si80": 0.08, "Si53": 0.06}}, {"eV": -0.02, "spin": "both", "filling": 0.0, "share_on_the_near_atoms": 0.63, "largest_shares": {"Si53": 0.25, "Si80": 0.17}}, {"eV": 0.16, "spin": "both", "filling": 0.0, "share_on_the_near_atoms": 0.67, "largest_shares": {"Si61": 0.2, "Si71": 0.17, "Si80": 0.06, "Si65": 0.04}}], "included_correction_for_periodic_images_eV": 0.11, "near_atoms_angstrom": {"Si80": [-1.31, -0.02, 1.86], "Si61": [1.35, -1.91, 0.07], "Si53": [-1.43, 0.01, -1.95], "Si71": [1.48, 2.04, 0.02], "Si70": [-0.01, -3.8, 0.03], "Ge52": [2.7, -1.88, -1.91], "Ge89": [0.06, 0.03, 3.8], "Si54": [-2.7, -1.93, -1.87], "Si82": [-2.66, 1.9, 1.97], "Si50": [-2.71, 1.95, -1.85], "Si74": [-2.69, -1.9, 1.98], "Si49": [2.72, 1.9, -1.95], "Si79": [2.71, 1.89, 2.0], "Si73": [2.72, -1.91, 1.98], "Ge41": [-0.02, -0.01, -3.88], "Ge69": [0.0, 3.91, 0.01], "Si59": [-1.35, -3.84, -1.9]}}, "change of HSE06's formation energy in a cell of twice the area, eV": 0.08}, {"charge": "+1", "formation_energy_eV": {"HSE06": 4.21, "HISS": 4.55, "r²SCAN": 4.14}, "in_HSE06": {"net_spin_moment_mu_B": 1, "atoms": [{"atom": "Si71", "bonds_angstrom": {"Si49": 2.33, "Si79": 2.335, "Ge69": 2.389}, "bond_angles_degrees": [108.6, 108.7, 111.4], "iao_charge": -0.02, "iao_charge_in_the_clean_stack": 0.02}, {"atom": "Si61", "bonds_angstrom": {"Si70": 2.315, "Si73": 2.331, "Ge52": 2.374}, "bond_angles_degrees": [112.1, 112.5, 113.4], "iao_charge": 0.1, "iao_charge_in_the_clean_stack": 0.02}, {"atom": "Si80", "bonds_angstrom": {"Si74": 2.361, "Si82": 2.381, "Ge89": 2.492}, "bond_angles_degrees": [96.7, 99.3, 104.6], "iao_charge": 0.0, "iao_charge_in_the_clean_stack": 0.02}, {"atom": "Si53", "bonds_angstrom": {"Si54": 2.354, "Si50": 2.373, "Ge41": 2.528}, "bond_angles_degrees": [99.4, 99.4, 107.4], "iao_charge": 0.02, "iao_charge_in_the_clean_stack": 0.02}], "distances_across_the_defect_angstrom": {"Si80–Si53": 2.93, "Si71–Si80": 3.66, "Si71–Si53": 3.67, "Si61–Si80": 3.68, "Si61–Si53": 3.74, "Si71–Si61": 3.95}, "largest_move_of_a_host_atom_angstrom": {"within 5 Å": 0.46, "beyond": 0.2}, "hirshfeld_spins": {"Si71": 0.42}, "hyperfine_couplings_MHz": [{"atom": "Si71", "isotope": "Si-29", "isotropic": -278.0, "principal_values": [-385.4, -225.3, -223.2]}, {"atom": "Si80", "isotope": "Si-29", "isotropic": -51.0, "principal_values": [-59.5, -47.9, -45.7]}, {"atom": "Si53", "isotope": "Si-29", "isotropic": -27.6, "principal_values": [-33.3, -25.5, -24.0]}, {"atom": "Ge55", "isotope": "Ge-73", "isotropic": -12.2, "principal_values": [-16.2, -10.5, -10.0]}], "localised_orbitals": [{"eV": -0.54, "spin": "up", "filling": 1.0, "share_on_the_near_atoms": 0.46, "largest_shares": {"Si71": 0.21}}, {"eV": 0.09, "spin": "down", "filling": 0.0, "share_on_the_near_atoms": 0.57, "largest_shares": {"Si61": 0.22, "Si71": 0.07, "Si80": 0.04, "Si53": 0.04}}, {"eV": 0.26, "spin": "up", "filling": 0.0, "share_on_the_near_atoms": 0.64, "largest_shares": {"Si61": 0.31, "Si71": 0.06}}, {"eV": 0.42, "spin": "up", "filling": 0.0, "share_on_the_near_atoms": 0.62, "largest_shares": {"Si53": 0.2, "Si80": 0.17, "Ge41": 0.07, "Ge89": 0.05}}], "included_correction_for_periodic_images_eV": 0.02, "near_atoms_angstrom": {"Si80": [-1.31, -0.02, 1.47], "Si53": [-1.34, -0.01, -1.46], "Si71": [1.42, 1.93, 0.01], "Si61": [1.44, -2.02, 0.05], "Ge89": [0.01, 0.04, 3.58], "Ge41": [-0.05, 0.0, -3.64], "Si50": [-2.69, 1.91, -1.81], "Si54": [-2.69, -1.9, -1.82], "Si82": [-2.67, 1.88, 1.94], "Si74": [-2.7, -1.87, 1.94], "Si70": [-0.01, -3.82, 0.03], "Ge52": [2.74, -1.88, -1.93], "Si79": [2.72, 1.93, 1.94], "Si49": [2.74, 1.94, -1.91], "Si73": [2.75, -1.91, 1.97], "Ge69": [0.05, 3.89, 0.0], "Si59": [-1.36, -3.83, -1.89]}}, "change of HSE06's formation energy in a cell of twice the area, eV": 0.15, "higher_forms_without_the_electronic_search": {"r²SCAN": [{"eV_higher": 0.04, "net_spin_moment_mu_B": 1}, {"eV_higher": 0.09, "net_spin_moment_mu_B": 1}]}}, {"charge": "0", "formation_energy_eV": {"HSE06": 3.96, "HISS": 4.55, "r²SCAN": 3.83}, "in_HSE06": {"net_spin_moment_mu_B": 0, "atoms": [{"atom": "Si71", "bonds_angstrom": {"Si49": 2.355, "Ge69": 2.405, "Si79": 2.514}, "bond_angles_degrees": [98.6, 99.8, 105.2], "iao_charge": 0.01, "iao_charge_in_the_clean_stack": 0.02}, {"atom": "Si61", "bonds_angstrom": {"Si70": 2.346, "Si73": 2.361, "Ge52": 2.546}, "bond_angles_degrees": [99.0, 99.7, 107.2], "iao_charge": 0.01, "iao_charge_in_the_clean_stack": 0.02}, {"atom": "Si80", "bonds_angstrom": {"Si74": 2.347, "Ge89": 2.386, "Si82": 2.48}, "bond_angles_degrees": [97.3, 98.6, 105.7], "iao_charge": -0.02, "iao_charge_in_the_clean_stack": 0.02}, {"atom": "Si53", "bonds_angstrom": {"Si50": 2.349, "Ge41": 2.409, "Si54": 2.486}, "bond_angles_degrees": [98.6, 99.9, 107.2], "iao_charge": 0.02, "iao_charge_in_the_clean_stack": 0.02}], "distances_across_the_defect_angstrom": {"Si71–Si53": 2.87, "Si61–Si80": 2.87, "Si80–Si53": 3.49, "Si71–Si61": 3.52, "Si71–Si80": 3.54, "Si61–Si53": 3.58}, "largest_move_of_a_host_atom_angstrom": {"within 5 Å": 0.52, "beyond": 0.23}, "localised_orbitals": [{"eV": 0.74, "spin": "both", "filling": 0.0, "share_on_the_near_atoms": 0.62, "largest_shares": {"Si53": 0.13, "Si71": 0.12, "Si80": 0.07, "Si61": 0.06}}, {"eV": 0.86, "spin": "both", "filling": 0.0, "share_on_the_near_atoms": 0.62, "largest_shares": {"Si61": 0.13, "Si80": 0.1, "Si71": 0.08, "Si53": 0.06}}], "included_correction_for_periodic_images_eV": 0.0, "near_atoms_angstrom": {"Si53": [-1.04, 0.34, -1.7], "Si71": [1.05, 1.72, -0.29], "Si80": [-1.04, -0.33, 1.72], "Si61": [1.04, -1.75, 0.33], "Si54": [-2.49, -1.68, -1.76], "Si79": [2.5, 1.75, 1.76], "Si82": [-2.5, 1.67, 1.87], "Ge52": [2.54, -1.76, -1.72], "Si70": [0.0, -3.84, 0.08], "Ge89": [0.03, -0.09, 3.84], "Si50": [-2.67, 2.02, -1.89], "Si49": [2.69, 1.97, -1.95], "Ge41": [-0.01, 0.11, -3.87], "Ge69": [0.04, 3.89, -0.06], "Si73": [2.69, -1.98, 2.0], "Si74": [-2.67, -1.99, 2.02], "Si59": [-1.34, -3.73, -1.85]}}, "change of HSE06's formation energy in a cell of twice the area, eV": 0.05, "higher_forms_without_the_electronic_search": {"HSE06": [{"eV_higher": 0.26, "net_spin_moment_mu_B": 0}], "r²SCAN": [{"eV_higher": 0.13, "net_spin_moment_mu_B": 0}, {"eV_higher": 0.23, "net_spin_moment_mu_B": 0}]}}, {"charge": "−1", "formation_energy_eV": {"HSE06": 4.48, "HISS": 5.26, "r²SCAN": 4.12}, "in_HSE06": {"net_spin_moment_mu_B": 1, "atoms": [{"atom": "Si71", "bonds_angstrom": {"Si49": 2.35, "Ge69": 2.404, "Si79": 2.414}, "bond_angles_degrees": [101.4, 102.1, 102.1], "iao_charge": -0.13, "iao_charge_in_the_clean_stack": 0.02}, {"atom": "Si61", "bonds_angstrom": {"Si70": 2.359, "Si73": 2.381, "Ge52": 2.553}, "bond_angles_degrees": [97.4, 97.5, 105.9], "iao_charge": 0.05, "iao_charge_in_the_clean_stack": 0.02}, {"atom": "Si80", "bonds_angstrom": {"Si74": 2.367, "Ge89": 2.405, "Si82": 2.49}, "bond_angles_degrees": [95.7, 96.9, 104.3], "iao_charge": 0.03, "iao_charge_in_the_clean_stack": 0.02}, {"atom": "Si53", "bonds_angstrom": {"Si50": 2.341, "Si54": 2.391, "Ge41": 2.4}, "bond_angles_degrees": [101.7, 103.1, 104.7], "iao_charge": -0.11, "iao_charge_in_the_clean_stack": 0.02}], "distances_across_the_defect_angstrom": {"Si61–Si80": 2.72, "Si71–Si53": 3.27, "Si80–Si53": 3.41, "Si71–Si61": 3.42, "Si71–Si80": 3.42, "Si61–Si53": 3.5}, "largest_move_of_a_host_atom_angstrom": {"within 5 Å": 0.57, "beyond": 0.25}, "hirshfeld_spins": {"Si53": 0.24, "Si71": 0.22, "Si79": 0.06, "Si54": 0.06}, "hyperfine_couplings_MHz": [{"atom": "Si53", "isotope": "Si-29", "isotropic": -399.7, "principal_values": [-451.4, -375.7, -372.1]}, {"atom": "Si71", "isotope": "Si-29", "isotropic": -390.8, "principal_values": [-436.2, -370.5, -365.6]}, {"atom": "Si79", "isotope": "Si-29", "isotropic": -68.9, "principal_values": [-82.1, -63.5, -61.2]}, {"atom": "Si54", "isotope": "Si-29", "isotropic": -53.4, "principal_values": [-65.0, -48.7, -46.4]}], "localised_orbitals": [{"eV": -0.12, "spin": "up", "filling": 1.0, "share_on_the_near_atoms": 0.47, "largest_shares": {"Si71": 0.1, "Si80": 0.06, "Si53": 0.04, "Si61": 0.03}}, {"eV": 0.03, "spin": "down", "filling": 1.0, "share_on_the_near_atoms": 0.57, "largest_shares": {"Si71": 0.13, "Si53": 0.09, "Si80": 0.06, "Si61": 0.04}}, {"eV": 0.3, "spin": "up", "filling": 1.0, "share_on_the_near_atoms": 0.64, "largest_shares": {"Si53": 0.2, "Si71": 0.18, "Si79": 0.06, "Si54": 0.05}}, {"eV": 1.04, "spin": "down", "filling": 0.0, "share_on_the_near_atoms": 0.64, "largest_shares": {"Si53": 0.17, "Si71": 0.15, "Si54": 0.05, "Si79": 0.05}}, {"eV": 1.16, "spin": "up", "filling": 0.0, "share_on_the_near_atoms": 0.58, "largest_shares": {"Si61": 0.16, "Si80": 0.14, "Si82": 0.06, "Ge52": 0.06}}, {"eV": 1.21, "spin": "down", "filling": 0.0, "share_on_the_near_atoms": 0.59, "largest_shares": {"Si61": 0.14, "Si80": 0.12, "Si82": 0.05, "Ge52": 0.05}}], "included_correction_for_periodic_images_eV": 0.04, "near_atoms_angstrom": {"Si80": [-0.97, -0.3, 1.64], "Si61": [0.99, -1.66, 0.33], "Si71": [1.17, 1.72, -0.1], "Si53": [-1.19, 0.15, -1.73], "Si82": [-2.46, 1.68, 1.84], "Ge52": [2.52, -1.74, -1.72], "Si54": [-2.61, -1.77, -1.85], "Si79": [2.63, 1.86, 1.82], "Si70": [0.01, -3.79, 0.07], "Ge89": [0.06, -0.05, 3.8], "Si50": [-2.68, 1.93, -1.91], "Si74": [-2.63, -1.95, 1.98], "Si49": [2.69, 1.98, -1.88], "Si73": [2.69, -1.93, 1.98], "Ge41": [-0.07, 0.06, -3.86], "Ge69": [0.1, 3.87, -0.04], "Si59": [-1.36, -3.76, -1.85]}}, "change of HSE06's formation energy in a cell of twice the area, eV": 0.06, "higher_forms_without_the_electronic_search": {"r²SCAN": [{"eV_higher": 0.13, "net_spin_moment_mu_B": 1}]}}, {"charge": "−2", "formation_energy_eV": {"HSE06": 5.06, "HISS": 6.17, "r²SCAN": 4.53}, "in_HSE06": {"net_spin_moment_mu_B": 0, "atoms": [{"atom": "Si71", "bonds_angstrom": {"Si79": 2.359, "Ge69": 2.391, "Si49": 2.414, "Si80": 2.581}, "bond_angles_degrees": [99.2, 102.0, 106.2, 107.6, 108.1, 131.5], "iao_charge": -0.07, "iao_charge_in_the_clean_stack": 0.02}, {"atom": "Si61", "bonds_angstrom": {"Si70": 2.341, "Si73": 2.369, "Ge52": 2.484, "Si80": 2.583}, "bond_angles_degrees": [99.8, 100.4, 108.3, 108.5, 110.1, 128.3], "iao_charge": -0.03, "iao_charge_in_the_clean_stack": 0.02}, {"atom": "Si80", "bonds_angstrom": {"Si71": 2.581, "Si61": 2.583, "Si82": 2.599, "Si53": 2.601, "Ge89": 2.706}, "iao_charge": 0.11, "iao_charge_in_the_clean_stack": 0.02}, {"atom": "Si53", "bonds_angstrom": {"Si50": 2.338, "Si54": 2.338, "Ge41": 2.456, "Si80": 2.601}, "bond_angles_degrees": [101.1, 101.8, 106.2, 106.6, 108.3, 131.4], "iao_charge": -0.08, "iao_charge_in_the_clean_stack": 0.02}, {"atom": "Si74", "bonds_angstrom": {"Ge84": 2.391, "Ge63": 2.401, "Si92": 2.421}, "bond_angles_degrees": [99.3, 99.5, 106.3], "iao_charge": -0.07, "iao_charge_in_the_clean_stack": 0.05}], "distances_across_the_defect_angstrom": {"Si71–Si80": 2.58, "Si61–Si80": 2.58, "Si80–Si53": 2.6, "Si71–Si61": 3.51, "Si71–Si53": 3.58, "Si61–Si53": 3.6}, "new_bonds_angstrom": {"Si53–Si80": 2.6, "Si61–Si80": 2.58, "Si71–Si80": 2.58}, "broken_bonds_angstrom": {"Si74–Si80": 2.68}, "largest_move_of_a_host_atom_angstrom": {"within 5 Å": 1.28, "beyond": 0.31}, "localised_orbitals": [{"eV": 0.36, "spin": "both", "filling": 1.0, "share_on_the_near_atoms": 0.57, "largest_shares": {"Si74": 0.13, "Ge89": 0.11, "Si71": 0.09, "Si53": 0.08}}, {"eV": 0.52, "spin": "both", "filling": 1.0, "share_on_the_near_atoms": 0.51, "largest_shares": {"Si82": 0.09, "Si61": 0.07, "Si74": 0.06, "Si80": 0.05}}, {"eV": 1.51, "spin": "both", "filling": 0.0, "share_on_the_near_atoms": 0.49, "largest_shares": {"Si80": 0.11, "Si82": 0.07, "Si61": 0.06, "Si74": 0.05}}], "included_correction_for_periodic_images_eV": 0.12, "near_atoms_angstrom": {"Si80": [-0.64, 0.04, 0.88], "Si61": [1.11, -1.75, 0.26], "Si71": [1.16, 1.75, 0.2], "Si53": [-1.41, 0.01, -1.6], "Si82": [-2.4, 1.72, 1.79], "Si74": [-2.45, -1.71, 1.83], "Ge89": [0.03, 0.04, 3.5], "Ge52": [2.57, -1.84, -1.75], "Si49": [2.58, 1.88, -1.75], "Ge41": [-0.12, 0.0, -3.7], "Si70": [0.03, -3.82, 0.06], "Si54": [-2.74, -1.89, -1.88], "Si50": [-2.76, 1.9, -1.89], "Si79": [2.71, 1.93, 1.96], "Si73": [2.73, -1.93, 1.98], "Ge69": [0.09, 3.89, 0.03], "Si59": [-1.38, -3.81, -1.84], "Ge63": [-4.08, -1.93, 0.09], "Ge84": [-1.35, -3.82, 2.0], "Si92": [-3.9, -1.87, 3.76]}}, "change of HSE06's formation energy in a cell of twice the area, eV": 0.06, "higher_forms_without_the_electronic_search": {"r²SCAN": [{"eV_higher": 0.05, "net_spin_moment_mu_B": 0, "new_bonds_angstrom": {"Si53–Si61": 2.6, "Si61–Si80": 2.56}, "broken_bonds_angstrom": {"Ge52–Si61": 2.76, "Si61–Si70": 2.68, "Si61–Si73": 2.73}}]}}, {"charge": "−3", "formation_energy_eV": {"HSE06": 5.96, "HISS": 7.39, "r²SCAN": 5.74}, "in_HSE06": {"net_spin_moment_mu_B": 1, "atoms": [{"atom": "Si71", "bonds_angstrom": {"Si49": 2.357, "Si80": 2.361, "Si79": 2.361, "Ge69": 2.394}, "bond_angles_degrees": [106.3, 107.8, 108.1, 109.3, 110.6, 114.5], "iao_charge": 0.01, "iao_charge_in_the_clean_stack": 0.02}, {"atom": "Si61", "bonds_angstrom": {"Si70": 2.34, "Si73": 2.368, "Si80": 2.401, "Ge52": 2.425}, "bond_angles_degrees": [105.4, 106.0, 108.2, 111.2, 112.4, 113.2], "iao_charge": 0.01, "iao_charge_in_the_clean_stack": 0.02}, {"atom": "Si80", "bonds_angstrom": {"Si71": 2.361, "Si53": 2.364, "Si61": 2.401, "Si82": 2.487}, "bond_angles_degrees": [103.6, 105.6, 107.0, 108.0, 109.5, 122.5], "iao_charge": -0.04, "iao_charge_in_the_clean_stack": 0.02}, {"atom": "Si53", "bonds_angstrom": {"Si50": 2.339, "Si54": 2.346, "Si80": 2.364, "Ge41": 2.4}, "bond_angles_degrees": [105.6, 107.6, 107.7, 109.5, 111.6, 114.7], "iao_charge": 0.01, "iao_charge_in_the_clean_stack": 0.02}, {"atom": "Ge72", "bonds_angstrom": {"Si50": 2.417, "Si62": 2.42, "Si66": 2.454}, "bond_angles_degrees": [97.1, 98.5, 101.7], "iao_charge": -0.22, "iao_charge_in_the_clean_stack": -0.09}, {"atom": "Si82", "bonds_angstrom": {"Si74": 2.409, "Ge89": 2.473, "Si80": 2.487}, "bond_angles_degrees": [92.2, 95.5, 96.0], "iao_charge": 0.02, "iao_charge_in_the_clean_stack": 0.05}, {"atom": "Si74", "bonds_angstrom": {"Si92": 2.353, "Ge63": 2.398, "Si82": 2.409, "Ge84": 2.419}, "bond_angles_degrees": [104.9, 105.4, 105.5, 106.5, 107.3, 125.9], "iao_charge": 0.0, "iao_charge_in_the_clean_stack": 0.05}, {"atom": "Ge89", "bonds_angstrom": {"Si85": 2.392, "Ge101": 2.424, "Ge91": 2.469, "Si82": 2.473}, "bond_angles_degrees": [100.9, 105.2, 105.6, 106.9, 110.6, 125.7], "iao_charge": -0.08, "iao_charge_in_the_clean_stack": -0.05}], "distances_across_the_defect_angstrom": {"Si71–Si80": 2.36, "Si80–Si53": 2.36, "Si61–Si80": 2.4, "Si71–Si61": 3.74, "Si61–Si53": 3.8, "Si71–Si53": 3.82}, "new_bonds_angstrom": {"Si53–Si80": 2.36, "Si61–Si80": 2.4, "Si71–Si80": 2.36, "Si74–Si82": 2.41, "Si82–Ge89": 2.47}, "broken_bonds_angstrom": {"Ge72–Si82": 2.89, "Si74–Si80": 3.64, "Si80–Ge89": 3.58, "Ge81–Si82": 3.05, "Si82–Si88": 2.86}, "largest_move_of_a_host_atom_angstrom": {"within 5 Å": 2.14, "beyond": 0.81}, "hirshfeld_spins": {"Si82": 0.19, "Si88": 0.1, "Si80": 0.06, "Ge72": 0.05}, "hyperfine_couplings_MHz": [{"atom": "Si82", "isotope": "Si-29", "isotropic": -706.7, "principal_values": [-732.8, -695.5, -691.8]}, {"atom": "Si88", "isotope": "Si-29", "isotropic": -208.6, "principal_values": [-225.9, -202.7, -197.3]}, {"atom": "Si66", "isotope": "Si-29", "isotropic": -61.7, "principal_values": [-72.4, -56.8, -55.8]}, {"atom": "Si80", "isotope": "Si-29", "isotropic": -51.3, "principal_values": [-62.1, -47.1, -44.7]}], "localised_orbitals": [{"eV": 0.86, "spin": "down", "filling": 1.0, "share_on_the_near_atoms": 0.35, "largest_shares": {"Si88": 0.13, "Ge72": 0.12, "Ge81": 0.05, "Si82": 0.04}}, {"eV": 1.27, "spin": "up", "filling": 1.0, "share_on_the_near_atoms": 0.39, "largest_shares": {"Si82": 0.15, "Si88": 0.08, "Ge72": 0.05, "Si80": 0.05}}], "included_correction_for_periodic_images_eV": 0.19, "near_atoms_angstrom": {"Si80": [-0.18, 0.11, 0.16], "Si61": [1.26, -1.81, 0.11], "Si53": [-1.4, 0.05, -1.86], "Si71": [1.33, 1.93, 0.05], "Si82": [-1.82, 0.5, 1.99], "Ge89": [-0.11, 0.12, 3.74], "Ge52": [2.7, -1.88, -1.84], "Si54": [-2.71, -1.9, -1.84], "Si74": [-2.69, -1.74, 2.02], "Si70": [0.02, -3.8, 0.07], "Si49": [2.72, 1.94, -1.85], "Si50": [-2.78, 1.93, -1.82], "Ge41": [-0.04, 0.0, -3.84], "Si79": [2.71, 1.92, 1.97], "Si73": [2.72, -1.89, 1.97], "Ge69": [-0.01, 3.91, 0.13], "Ge72": [-3.8, 1.84, 0.37], "Si59": [-1.36, -3.82, -1.85], "Ge84": [-1.38, -3.78, 2.0], "Ge63": [-4.12, -1.91, 0.1], "Ge91": [1.34, -1.87, 3.92], "Si85": [1.36, 1.99, 3.9], "Si62": [-5.44, 0.09, 0.09], "Si92": [-4.09, -1.92, 3.91], "Ge101": [-1.28, 0.02, 5.86], "Si66": [-5.29, 3.78, 0.09]}}, "change of HSE06's formation energy in a cell of twice the area, eV": 0.16}], "HSE06's levels beyond that range, without the electronic search, eV": {"−3/−4": 2.06}, "agreement_of_the_functionals": {"formation_energies_of_one_sign": "6 of 6"}, "run_times": ["r²SCAN relaxation in our DFT code, 68 runs (230 to 231 atoms): 51 to 2,225 s each on 16 vCPUs (AMD EPYC, AMD EPYC 9755, Intel Xeon, Intel Xeon 6975P-C).", "search of the defect's forms with the learned potential PET-MAD, 2 runs (230 atoms): 432 to 437 s each on 16 vCPUs (AMD EPYC).", "r²SCAN single point with a search for lower states in our DFT code, 9 runs (230 to 231 atoms): 155 to 1,077 s each on 16 vCPUs (AMD EPYC, Intel Xeon).", "r²SCAN rough single points on the proposed forms in our DFT code, 8 runs (230 atoms): 29 to 191 s each on 16 vCPUs (AMD EPYC, AMD EPYC 9755, Intel Xeon, Intel Xeon 6975P-C).", "relaxations with a learned potential, and not DFT, 13 runs (230 atoms): 5 to 16 s each on one shared H100.", "HSE06 relaxation in our DFT code, 12 runs (230 to 231 atoms): 279 to 2,438 s each on 16 vCPUs (AMD EPYC, AMD EPYC 9755, Intel Xeon).", "HSE06 single point with a search for lower states in our DFT code (231 atoms): 31 s on one H200.", "HSE06 single point with a search for lower states in our DFT code, 15 runs (230 atoms): 33 to 151 s each on one H100.", "HISS single point with a search for lower states in our DFT code, 6 runs (230 atoms): 48 to 49 s each on one H100.", "HISS single point with a search for lower states in our DFT code (231 atoms): 48 s on one H200.", "TASK single point with a search for lower states in our DFT code, 6 runs (230 atoms): 12 to 15 s each on one H100.", "TASK single point with a search for lower states in our DFT code (231 atoms): 124 s on 16 vCPUs (AMD EPYC).", "HSE06 relaxation in our DFT code (462 atoms): 39 s on one H200.", "HSE06 relaxation in our DFT code, 6 runs (461 atoms): 34 to 74 s each on one H100."]}